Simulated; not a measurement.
{"formula": "NbW5Mo2", "space_group": "I4/mmm", "property": "electric field gradients and quadrupole couplings", "method": {"name": "r²SCAN", "program": "dft", "known_error": "In our tests on 74 crystals, 83 quadrupole couplings of various elements lay typically 10% from the measured ones, and within 25% four times in five, though small ones can be far off."}, "notes": ["The gradients are for atoms at rest. Vzz is the tensor's principal value of largest size. A coupling is the size of eQVzz/h, for the isotope's tabulated quadrupole moment Q (Stone, IAEA, INDC(NDS)-0833, 2021). A site's number counts its element's sites in the structure's order.", "Spin–orbit coupling is left out, which can move the gradients at and beside W. In our tests it moved some heavy elements' by next to nothing, and Bi's in Bi₂Se₃ by over half.", "We haven't compared a gradient at W1 and W2 with measurement, so the known error doesn't cover it."], "caution": "Some of these results are doubtful; see the notes after them.", "values": {"sites": {"Nb": {"Vzz_1e21_V_per_m2": -0.49, "asymmetry": 0.0, "Vzz_axis": "along c", "isotope": "93Nb", "quadrupole_coupling_size_MHz": 3.8, "highest_NQR_line_MHz": 0.633}, "W1": {"Vzz_1e21_V_per_m2": -5.11, "asymmetry": 0.0}, "W2": {"Vzz_1e21_V_per_m2": 5.93, "asymmetry": 0.93}, "Mo": {"Vzz_1e21_V_per_m2": -2.07, "asymmetry": 0.25, "isotope": "95Mo", "quadrupole_coupling_size_MHz": 1.1, "highest_NQR_line_MHz": 0.327}}}, "structure": {"cell": {"a": 6.355, "c": 6.356}, "sites": [["Nb", "2a", 0, 0, 0], ["W", "2b", 0, 0, 0.5], ["W", "8f", 0.25, 0.25, 0.25], ["Mo", "4c", 0, 0.5, 0]], "relaxed_in": "r²SCAN", "starting_structure": "a calculated one from the Alexandria database"}, "ground_state": {"method": "r²SCAN", "program": "dft", "energy_above_hull_meV_per_atom": 24, "magnetic_order": "none"}, "notes_on_the_results": {"notes": ["At Nb, a coarser mesh of k-points changes the gradient by 5%.", "By Löwdin's projections, Nb's d orbitals hold 4.40 electrons, and dxy + dx²−y² − (dxz + dyz)/2 − dz² is +0.01, with z along the axis of Vzz. These counts move charge from anions to cations, so they compare only between sites with like neighbours, and to about 0.03 electron. A positive imbalance makes Vzz more positive, but uneven p orbitals, which aren't counted, often outweigh it.", "At W1, W2 and Mo, a coarser mesh of k-points may change the gradient by up to a quarter, or by 0.04 × 10²¹ V/m² where it is small.", "Where the asymmetry is near 1, Vzz's sign and axis say little."]}, "run_times": {"this_property": ["r²SCAN single point with electric field gradients (8 atoms, 2,916 k-points): 12 s on 16 vCPUs (AMD EPYC).", "r²SCAN single point with electric field gradients (8 atoms, 1,372 k-points): 21 s on 4 vCPUs (AMD EPYC).", "r²SCAN single point (8 atoms, 9×9×9 k-mesh): 16 s on 4 vCPUs (AMD EPYC).", "Together these used 5.7 vCPU-minutes."]}}